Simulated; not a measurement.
{"formula": "Ca2FeSbO6", "space_group": "P2_1/c", "property": "lattice thermal conductivity", "of": {"temperature_K": 600}, "method": {"name": "the phonons' Boltzmann equation with three-phonon, four-phonon and isotope scattering but none by spins, and wave-like tunnelling between branches, on forces from r²SCAN+U", "program": "The DFT code, phono3py 4.13 and FourPhonon 1.3, with our own scripts for the force constants", "known_error": "In our test of r²SCAN near 300 K on 7 crystals with such strongly damped phonons, it was typically a factor of 1.4 from the measured value, and mostly too low. None of those was a metal or a magnet, or held hydrogen."}, "notes": ["The crystal is taken as perfectly ordered, and any mixing of its elements on one kind of site, as in a solid solution, would usually lower the conductivity, and greatly if their masses differ widely.", "The conductivity is a mean over directions, for the perfect lattice as it is at 0 K, whether or not that survives to this temperature.", "The force constants were fitted to the forces in 36 randomly displaced supercells, with Born charges found by perturbation theory with PBEsol+U, on the crystal as relaxed in that, with a U of 3.5 eV on Fe.", "The strongest bonds set the cubic forces' share, which says little of a loosely held atom.", "The carriers' medians are weighted by the heat that each mode carries, and that of the free path needn't be the product of the other two. These medians follow whichever modes still carry the heat, so more scattering can raise them.", "Branches are counted from the lowest at each wavevector.", "The phonons' mesh has 315 wavevectors, and a listed mode's share of the heat is that of all its equivalent wavevectors together. The modes nearest Γ also stand for the longer waves that the mesh misses, so their shares, and those of the lowest frequencies, depend on the mesh.", "Tunnelling between branches is in the conductivity, and is left out of the shares of the heat and of the medians.", "The grains' walls are taken to scatter every phonon. The values by axis within one grain have the bulk crystal's tunnelling.", "An element's sites are numbered in the order in which the structure lists them.", "The heat capacity and the diffusivity too are the vibrations' alone.", "Wavevectors q are in the reciprocal axes of the conventional cell.", "The values leave out spin–orbit coupling.", "The remaining notes are on the crystal's structure and ground state.", "In our tests on oxides, the gap in r²SCAN with a U missed measured ones by 0.5 eV on average, and was about as often too wide as too narrow.", "r²SCAN+U can choose the wrong magnetic order, or give one to a crystal that really has none."], "caution": "Some of these results are doubtful; see the notes after them.", "values": {"conductivity_W_per_m_K": 3.3, "conductivity_by_axis_W_per_m_K": {"a": 3.3, "b": 3.2, "c": 3.4}, "principal_conductivities_W_per_m_K": [3.2, 3.2, 3.5], "isotopically_pure_conductivity_W_per_m_K": 3.3, "conductivity_in_100_nm_grains_W_per_m_K": 2.8, "conductivity_by_axis_within_one_100_nm_grain_W_per_m_K": {"a": 2.8, "b": 2.7, "c": 2.9}, "frequency_below_which_heat_is_carried_in_100_nm_grains_cm-1": {"50%": 89, "90%": 258}, "percent_of_heat_by_the_lowest_three_branches_in_100_nm_grains": 68, "lattice_thermal_diffusivity_mm2_per_s": 1.0, "isochoric_heat_capacity_MJ_per_m3_K": 3.31, "heat_carriers": {"median_free_path_nm": 17, "median_speed_km_per_s": 3.8, "median_lifetime_ps": 3.5, "percent_of_heat_capacity_that_carries_half_the_heat": 0.53}, "frequency_below_which_heat_is_carried_cm-1": {"50%": 84, "90%": 227}, "percent_of_heat_by_frequency_cm-1": {"0 to 50": 20, "50 to 100": 46, "100 to 150": 16, "150 to 200": 6, "200 to 250": 4, "250 to 300": 2, "300 to 350": 2, "over 350": 5}, "percent_of_heat_by_branch": {"1": 21, "2": 26, "3": 27, "4": 4, "5": 2, "6": 1, "7 to 60": 19}, "modes_that_carry_the_most_heat": [{"branch": 3, "at": "q = (1/9, 0, 0)", "equivalent_wavevectors": 2, "frequency_cm-1": 62, "speed_km_per_s": 7.2, "lifetime_ps": 9.7, "percent_of_heat": 4.0}, {"branch": 3, "at": "q = (1/9, 0, −1/5)", "equivalent_wavevectors": 2, "frequency_cm-1": 57, "speed_km_per_s": 7.1, "lifetime_ps": 9.2, "percent_of_heat": 3.5}, {"branch": 3, "at": "q = (0, 1/7, 0)", "equivalent_wavevectors": 2, "frequency_cm-1": 64, "speed_km_per_s": 7.2, "lifetime_ps": 7.3, "percent_of_heat": 3.4}, {"branch": 3, "at": "q = (0, 1/7, 1/5)", "equivalent_wavevectors": 4, "frequency_cm-1": 93, "speed_km_per_s": 7.2, "lifetime_ps": 4.6, "percent_of_heat": 3.4}, {"branch": 3, "at": "q = (1/9, 1/7, 0)", "equivalent_wavevectors": 4, "frequency_cm-1": 89, "speed_km_per_s": 7.0, "lifetime_ps": 3.8, "percent_of_heat": 2.6}, {"branch": 2, "at": "q = (0, 1/7, 0)", "equivalent_wavevectors": 2, "frequency_cm-1": 40, "speed_km_per_s": 4.6, "lifetime_ps": 12, "percent_of_heat": 2.3}, {"branch": 3, "at": "q = (1/9, 1/7, −1/5)", "equivalent_wavevectors": 4, "frequency_cm-1": 85, "speed_km_per_s": 6.9, "lifetime_ps": 3.3, "percent_of_heat": 2.2}, {"branch": 3, "at": "q = (0, 0, 1/5)", "equivalent_wavevectors": 2, "frequency_cm-1": 64, "speed_km_per_s": 7.2, "lifetime_ps": 5.0, "percent_of_heat": 2.1}], "heat_capacity_weighted_anharmonic_linewidth_percent_of_frequency": 4.7, "cubic_forces_at_classical_thermal_displacements_percent_of_harmonic": 20, "four_phonon_percent_of_heat_carrying_phonons_scattering": 14, "tunnelling_percent_of_conductivity": 25}, "structure": {"cell": {"a": 5.429, "b": 5.559, "c": 9.442, "beta": 124.93}, "sites": [["Ca", "4e", 0.2373, 0.0496, 0.7494], ["Fe", "2a", 0, 0, 0], ["Sb", "2d", 0.5, 0, 0.5], ["O", "4e", 0.1593, 0.2024, 0.4534], ["O", "4e", 0.2522, 0.7082, 0.4518], ["O", "4e", 0.3433, 0.0284, 0.2525]], "relaxed_in": "r²SCAN+U (U = 2.5 eV on Fe)", "starting_structure": "a calculated one from the Materials Project"}, "ground_state": {"method": "r²SCAN+U", "program": "dft", "energy_above_hull_meV_per_atom": 0, "magnetic_order": "antiferromagnetic"}, "notes_on_the_results": {"notes": ["The direction of the lowest principal value lies along b.", "The forces are those of the antiferromagnetic state that was calculated, at 0 K. Its spins then have less symmetry than the crystal, so the fit averages the force constants over their domains, and misses the harmonic forces by 0.2%. Heat that the spins carry is left out, and so is their scattering of phonons. That scattering would lower the lattice's part, above all where the spins are disordered. In our test at 300 K, MnF₂, MnO and MnTe, and NiO and Fe₂O₃ with a U, came out at 0.7 to 1.4 times their measured conductivities, but Cr₂O₃ at 3.4 times.", "The conductivity would be 15% higher without four-phonon scattering, and unchanged in the relaxation-time approximation.", "Our own correction for the longest sound waves, which phono3py's mesh samples poorly, gives 13% of the conductivity.", "Tunnelling isn't calculated again for the mean values without four-phonon scattering, with one isotope of each element and in grains, but is held at 0.81 W/(m K).", "By the fitted force constants, the lowest optical mode at Γ is 114 cm⁻¹, with 43% of its kinetic energy on Sb, 28% on O (15% on O1 and 11% on O2) and 24% on Ca; and the lowest mode of the waves that double the cell, at q = (0, 0, 1/2), is 84 cm⁻¹, moving the atoms mostly along a, with 38% of its kinetic energy on Sb, 26% on O (10% on O1), 22% on Ca and 14% on Fe.", "At 600 K its phonons are strongly damped. Heat then also shifts their frequencies, which is left out, and can change the value by a third or more.", "A separate calculation of its harmonic spectrum, by frozen waves, found no imaginary mode at its own wavevectors."]}, "run_times": {"this_property": ["Drawing of randomly displaced supercells: 3 s on 4 vCPUs (Intel Xeon).", "r²SCAN+U single point, 40 runs (spin-polarised): from 35 s (120 atoms, 4 k-points) to 2.1 min (200 atoms, 4 k-points) on 16 vCPUs (AMD EPYC), summing to 42 min.", "PBEsol+U single point, 2 runs (40 atoms, spin-polarised): 13 s (24 k-points) and 36 s (90 k-points) on 16 vCPUs (AMD EPYC).", "PBEsol+U relaxation (40 atoms, 24 k-points, spin-polarised, 5 steps): 27 s on 16 vCPUs (AMD EPYC).", "PBEsol+U single point with band energies, 2 runs (40 atoms, 90 k-points, spin-polarised): 34 s (bands at 7 k-points) and 63 s (bands at 69 k-points) on 16 vCPUs (AMD EPYC).", "PBEsol+U DFPT permittivity and Born charges with their ground state (40 atoms, 36 k-points, 4×4×4 k-mesh for the field's response in a reduced basis, spin-polarised): 14 min on 16 vCPUs (AMD EPYC).", "phono3py and FourPhonon, phonon Boltzmann transport with three-phonon scattering and randomly sampled four-phonon processes, after a fit of force constants to given forces (20 atoms, 315 three-phonon q-points): 7.2 min on 16 vCPUs (AMD EPYC).", "Together these used 18 vCPU-hours."]}}